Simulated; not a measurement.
{"formula": "Tl3AsS3", "space_group": "R3m", "property": "lattice thermal conductivity", "of": {"temperature_K": 600}, "method": {"name": "the phonons' Boltzmann equation with three-phonon, four-phonon and isotope scattering, and wave-like tunnelling between branches, on forces from r²SCAN+rVV10", "program": "The DFT code, phono3py 4.13 and FourPhonon 1.3, with our own scripts for the force constants", "known_error": "In our tests near 300 K, some in PBEsol, crystals that were too anharmonic for this method or had imaginary modes came out at 0.3 to 4 times the measured value."}, "notes": ["Wavevectors q are in the reciprocal axes of the conventional cell. After ≡ comes the shortest equivalent one.", "The vibrations are calculated without spin–orbit coupling, which can shift them with such heavy atoms.", "The remaining notes are on the crystal's structure and ground state.", "Without spin–orbit coupling, a narrow gap in r²SCAN+rVV10 of a compound of Sb, Te, Hg or Tl can be too wide as well as too narrow."], "caution": "Some of these results are doubtful; see the notes after them.", "values": {"conductivity_W_per_m_K": null}, "structure": {"cell": {"a": 9.561, "c": 7.005}, "sites": [["Tl", "9b", 0.1289, 0.8711, 0], ["As", "3a", 0, 0, 0.575], ["S", "9b", 0.1227, 0.8773, 0.4344]], "relaxed_in": "r²SCAN+rVV10", "starting_structure": "a measured one from the Crystallography Open Database"}, "ground_state": {"method": "r²SCAN+rVV10", "program": "dft", "energy_above_hull_meV_per_atom": 0, "magnetic_order": "none"}, "notes_on_the_results": {"notes": ["The conductivity isn't settled, since in displacements as large as thermal motion's at 600 K the cubic forces are 33.3% of the harmonic ones, and we trust force constants of the lattice at rest only up to 30%. The fitted force constants give no imaginary phonon.", "Its phonons' widths are on average 23.3% of their frequencies, counting none as over 100%, where we trust this perturbation theory only up to 8%. Without four-phonon scattering, whose calculated rates are unsure once they are so high, the mean width would be 12.9%. The solution itself came to 0.26 W/(m K), as a mean over directions. That and the figures below may be far off, and count as no values. In our tests, crystals that were too anharmonic mostly came out at 0.4 to 0.9 times their measured conductivities, but CuI at 4 times. The force constants were fitted to the forces in 178 randomly displaced supercells, with Born charges found by perturbation theory with r²SCAN.", "By direction, the solution came to 0.29 W/(m K) in the plane of a and b, and 0.22 along c.", "The heat capacity is 1.55 MJ/(m³ K). In displacements as large as classical thermal motion's, the cubic forces are 33% of the harmonic ones. The strongest bonds set that figure, which says little of a loosely held atom. Over all the modes, most of which carry little heat, the phonons' widths are on average 23.3% of their frequencies, and would be 12.9% without four-phonon scattering. Four-phonon collisions make 39% of the scattering of those that carry the heat.", "Half of the heat is carried by phonons below 22 cm⁻¹, and nine tenths below 111, in a spectrum that reaches 364 and whose widest gap runs from 223 to 318. Half is carried by free paths of over 1.4 nm, in modes that hold 1.4% of the heat capacity. Half is carried by phonons that are faster than 0.97 km/s, and half by those that live longer than 1.3 ps. These medians follow whichever modes still carry the heat, so more scattering can raise them.", "By frequency, in steps of 20 cm⁻¹ from zero, the shares of the heat are 47, 31, 7, 1, 3, 3 and 4%, with 5% above 140. By branch, counted from the lowest at each wavevector, the first 6 carry 17, 24, 26, 5, 5 and 2%, and the other 15 together 20%.", "These are the 8 modes with the largest shares of the heat on this mesh of 1,617 wavevectors, each with its number of equivalent wavevectors, its frequency, speed and lifetime, and their joint share: branch 3 at q = (1/7, 0, 0), ×6, 14 cm⁻¹, 2.3 km/s, 5.1 ps, 4.8%; branch 1 at q = (1/7, 0, 0), ×6, 6 cm⁻¹, 1.1 km/s, 15 ps, 3.3%; branch 3 at q = (0, 1/7, 1/11), ×6, 17 cm⁻¹, 2.2 km/s, 4.4 ps, 3.2%; branch 3 at q = (0, 0, 1/11), ×2, 10 cm⁻¹, 2.4 km/s, 11 ps, 2.7%; branch 3 at q = (1/7, 0, 1/11), ×6, 16 cm⁻¹, 2.0 km/s, 4.5 ps, 2.6%; branch 2 at q = (1/7, 0, 0), ×6, 7 cm⁻¹, 1.2 km/s, 7.7 ps, 2.2%; branch 2 at q = (0, 0, 1/11), ×2, 5 cm⁻¹, 1.1 km/s, 33 ps, 1.8%; branch 1 at q = (0, 0, 1/11), ×2, 5 cm⁻¹, 1.1 km/s, 33 ps, 1.8%. The modes nearest Γ also stand for the longer waves that the mesh misses, so their shares, and those of the lowest frequencies, depend on the mesh. The four-phonon rates are sampled at random, so the lifetime and share of a mode that is scattered mostly that way can be far off.", "It would be 25% higher without four-phonon scattering, the same with one isotope of each element, and the same by relaxation times. Tunnelling between modes gives 66% of it, or 0.17 W/(m K), which is left out of the shares of the heat above. Our own correction for the longest sound waves, which phono3py's mesh samples poorly, gives 4% of the conductivity. In grains of 100 nm, whose walls scatter every phonon, it is 0.26 W/(m K), or 100% as much. That includes 0.17 W/(m K) of tunnelling, which was calculated again with the walls' scattering added to the modes' widths. Of the heat in those grains, tunnelling aside, half is carried below 23 cm⁻¹ and nine tenths below 116, and the lowest three branches carry 66%. With tunnelling, the conductivity within such a grain is 0.28 W/(m K) along a, 0.28 along b and 0.21 along c. Tunnelling isn't calculated again for the mean values without four-phonon scattering and with one isotope of each element, but is held at 0.17 W/(m K).", "By the fitted force constants, the lowest optical mode at Γ is 29 cm⁻¹, moving the atoms mostly along c, with 86% of its kinetic energy on Tl and 13% on S; and the lowest mode of the waves that double the cell, at q = (0, 0, 3/2) ≡ (0, 1, 1/2), is 15 cm⁻¹, moving the atoms mostly along c, with 93% of its kinetic energy on Tl. Under 40 cm⁻¹ the fit can be off by tens of cm⁻¹, and can hide a weak instability. A mode can be low because its atoms are heavy, so these shares needn't show which atom is held most loosely.", "At 600 K its phonons are strongly damped. Heat then also shifts their frequencies, which is left out, and can change the value by a third or more.", "A separate calculation of its harmonic spectrum, by frozen waves, found no imaginary mode at its own wavevectors."]}, "run_times": {"this_property": ["Drawing of randomly displaced supercells: 1 s on 4 vCPUs (AMD EPYC).", "r²SCAN+rVV10 single point, 148 runs: from 5 s (28 atoms, 9 k-points) to 15 s (35 atoms, 12 k-points) on 16 vCPUs, summing to 24 min.", "r²SCAN+rVV10 single point, 34 runs: from 7 s (21 atoms, 9 k-points) to 20 s (28 atoms, 2×2×2 k-mesh) on 4 vCPUs (AMD EPYC), summing to 7.7 min.", "r²SCAN DFPT permittivity and Born charges with their ground state (7 atoms, 180 k-points, further k-points of its own for the field's response): 19 s on 16 vCPUs (AMD EPYC).", "phono3py and FourPhonon, phonon Boltzmann transport with three-phonon scattering and randomly sampled four-phonon processes, after a fit of force constants to given forces (7 atoms, 1,617 three-phonon q-points): 4.4 min on 16 vCPUs (Intel Xeon).", "Together these used 8.1 vCPU-hours."]}}